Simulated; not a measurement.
{"formula": "Ga2O3", "crystal": "α-Ga2O3", "space_group": "R-3c", "property": "how much a point defect lowers the lattice thermal conductivity", "of": {"defect": "Ge on Ga's site", "site": "12c (0, 0, 0.1448)", "charge": 1, "unpaired_electrons": 0, "guest's_distance_from_that_site_in_r²SCAN_Å": 0.08, "masses_amu": {"Ge": 72.6, "Ga": 69.7}, "1e20_per_cm3_as_percent_of_the_atoms": 0.097}, "series": ["Defects on Ga's site in α-Ga2O3, at a charge of +1, as scatterers of heat", "Ge on Ga's site in α-Ga2O3, at each charge, as a scatterer of heat", "Ge on Ga's site in different crystals, at a charge of +1, as a scatterer of heat"], "method": {"programs": "VASP 6.6.1 for the forces, phono3py 4.13 for three-phonon scattering and the Boltzmann equation, FourPhonon 1.3 for four-phonon scattering, and our own scripts for the sum over the three lowest branches, isotope scattering (by Tamura's formula), relaxations, force constants and T-matrix", "steps": ["The defect's spin and starting structure were taken from a separate search of ours in VASP, among several structures. By that search's energies in r²SCAN, set against HSE06's band edges, this is its stable charge for Fermi levels from 0 to 4.62 eV above the valence-band top, in a gap of 4.64 eV.", "It was relaxed in r²SCAN in supercells of 80 and 160 sites, and from r²SCAN's structure in HSE06 and in PBEsol in 80, each at that method's own lattice constants, in a uniform background charge. Its distances and stretching constants are given for the large supercell in r²SCAN, and for the small one in the other two.", "In each of those, force constants were calculated for the guest and its first neighbours, and for any far-moved or spin-bearing atoms and their neighbours, by moves of ±0.02 Å, with symmetry used for equivalent atoms. In r²SCAN's small supercell that was done for the nearest 11 atoms, out to about the second neighbours, and every method takes the outer ones' part from there. HSE06 and PBEsol take the change from the small supercell to the large one from r²SCAN. Further out, to about 8 Å, the change in the force constants comes from the defect's strain and the pure crystal's third-order constants.", "Each phonon's rate of scattering is the T-matrix's, which holds to all orders for one defect in an endless crystal (after Mingo and others, 2010). It's averaged over the defect's orientations, multiplied by the concentration, and added to the phonon's other rates. A rate that is given for a frequency is a weighted mean over the phonons within about 12% of it, each scaled to it as the fourth power (or within about 20% and as the square, for the pure crystal's). So near a sharp resonance it can be far from the rate at that very frequency. Mass and bonds interfere, so their separate parts don't add up to the whole. A resonance here is a frequency at which one scattering channel's phase shift rises through an odd multiple of π/2, where that channel scatters as strongly as it can. It may be sharp or very broad, and is counted only if the shift goes on by at least 0.1π before it falls back. The shifts are found with the crystal's spectrum smoothed over about 0.2% of its highest frequency, so a resonance that needs a sharper feature of that spectrum, such as a flat band's edge, isn't counted. In 200 tests on coarser grids of frequencies and wavevectors, 96% gave the same result within 3%. In the others the lowest resonance moved by up to 60%, or was found on only one grid.", "The pure crystal was relaxed in each method, at 0 K and with no thermal expansion. HSE06's was relaxed in r²SCAN with the hybrid's change in the forces and stress added, as found in a supercell of 80 atoms.", "Its harmonic force constants come from moving each atom by ±0.02 Å, in r²SCAN in a supercell of 160 atoms. HSE06's and PBEsol's are those, plus the method's own difference from r²SCAN in 80 atoms. Each supercell has one k-point, away from Γ, and a cutoff of 420 eV. The dipoles' long-range part has VASP's Born charges in PBEsol, and the electronic permittivity in r²SCAN from our DFT code. It's multiplied by 1.05 in HSE06 and 0.90 in PBEsol, as fitted to their distant force constants.", "Its third- and fourth-order constants were fitted to the forces in small, randomly shaken supercells, in r²SCAN and in PBEsol. HSE06 has no fit of its own. It takes r²SCAN's, with the third order multiplied by 0.96, the ratio of the two methods' cubic forces in one shaken supercell.", "The conductivity is the lattice's alone, with three-phonon, four-phonon and natural isotope scattering, and is a mean over directions unless one is named. Relaxation times were summed over a mesh of 2,535 wavevectors, except in the three lowest branches, which our own script summed over 6,000 distinct ones that crowd towards Γ. There the three- and four-phonon rates are interpolated, with the three-phonon ones near Γ calculated on meshes two and four times as fine. For longer waves than were calculated, both are taken to fall as the square of the frequency. What the full solution of the Boltzmann equation adds to the relaxation times' result was taken from a mesh of 441 wavevectors, and the tunnelling between branches was added."], "known_error": "This method missed our pass mark against measurements at 300 K. For 11 impurities that give few free carriers, r²SCAN's added thermal resistivity is typically off by a factor of 1.6, either way, where the mark was 1.5. The worst three are off by 2.5 to 3, and the conductivity itself typically by 22%. Of 21 pairs of their samples that differ clearly, 15 are in the right order. A twelfth impurity gave no result. No oxide is in that check. It's much worse for dopants that give free carriers. For five in Si, 3C-SiC and GaN, the measured added resistivity is typically four times r²SCAN's, and can be far more, probably because the carriers' own scattering is left out. So these values aren't those of a crystal with that many free carriers. The change in the force constants is cut off beyond the nearest atoms, in every method alike. Against r²SCAN's own forces for a frozen sound wave, on ten dopants, that put the bonds' part of the scattering off by about 10% in the middle of the acoustic band, and by a typical factor of 1.5 (2.7 at worst) at the lowest frequencies tested, either way. Against published calculations of 12 defects, r²SCAN's added resistivity is within 40% for nine. For three shallow dopants it's about two to four times smaller than theirs, which we haven't explained."}, "results": {"r²SCAN": {"mean_conductivity_at_300_K_without_free_carriers_W_per_m_K": {"pure": 16.2, "1e17 per cm³": 16.2, "1e18 per cm³": 16.2, "1e19 per cm³": 16.2, "1e20 per cm³": 15.9, "1e21 per cm³": 14.1}, "defects_per_cm3_that_lower_it_by": {"a tenth": 7.4e+20, "half": "over 1e21"}, "with_1e20_defects_per_cm3": {"fall_at_300_K_percent": 1.7, "added_thermal_resistivity_at_300_K_m_K_per_kW": 1.1, "conductivity_at_300_K_with_part_of_the_scattering_W_per_m_K": {"the change of mass alone": 16.2, "the change of the bonds alone": 15.9}, "other_conductivities_W_per_m_K": {"across c, at 300 K": {"pure": 16.4, "with_defects": 16.2}, "along c, at 300 K": {"pure": 15.7, "with_defects": 15.4}, "at 200 K": {"pure": 28.0, "with_defects": 27.1}, "at 400 K": {"pure": 11.6, "with_defects": 11.4}, "at 600 K": {"pure": 7.45, "with_defects": 7.4}, "with boundaries that limit free paths to 20 nm, at 300 K": {"pure": 5.98, "with_defects": 5.86}, "with boundaries that limit free paths to 100 nm, at 300 K": {"pure": 9.24, "with_defects": 9.03}, "with boundaries that limit free paths to 1000 nm, at 300 K": {"pure": 13.1, "with_defects": 12.8}}, "below_which_half_of_the_heat_is_carried_by_relaxation_times_at_300_K": {"frequency_THz": {"pure": 2.6}, "free_path_nm": {"pure": 65}}, "mean_scattering_rates_of_phonons_at_300_K_per_ns": {"1.5 THz": {"by_the_defects": 0.066, "by_their_mass_alone": 0.00044, "by_their_bonds_alone": 0.067, "in_the_pure_crystal": 40}, "2 THz": {"by_the_defects": 0.31, "by_their_mass_alone": 0.0016, "by_their_bonds_alone": 0.32, "in_the_pure_crystal": 70}, "3 THz": {"by_the_defects": 3.6, "by_their_mass_alone": 0.012, "by_their_bonds_alone": 3.6, "in_the_pure_crystal": 180}, "4 THz": {"by_the_defects": 22, "by_their_mass_alone": 0.088, "by_their_bonds_alone": 22, "in_the_pure_crystal": 370}, "6 THz": {"by_the_defects": 13, "by_their_mass_alone": 0.16, "by_their_bonds_alone": 14, "in_the_pure_crystal": 420}, "8 THz": {"by_the_defects": 35, "by_their_mass_alone": 0.22, "by_their_bonds_alone": 36, "in_the_pure_crystal": 850}}}, "lowest_resonance": "none up to 8.6 THz, below which over 90% of the pure crystal's heat is carried", "the_guest's_neighbours": [{"to": "3 O", "distance_Å": 1.87, "stretching_constant_eV_per_Å2": 9.2}, {"to": "3 O", "distance_Å": 1.98, "stretching_constant_eV_per_Å2": 3.1}], "Ga's_neighbours_in_the_pure_crystal": [{"to": "3 O", "distance_Å": 1.93, "stretching_constant_eV_per_Å2": 6.8}, {"to": "3 O", "distance_Å": 2.07, "stretching_constant_eV_per_Å2": 1.5}], "principal_stiffnesses_against_moving_that_atom_alone_eV_per_Å2": {"Ge": [24.4, 28.3, 28.3], "Ga in the pure crystal": [15.2, 19.5, 19.5]}}, "HSE06": {"mean_conductivity_at_300_K_without_free_carriers_W_per_m_K": {"pure": 14.6, "1e17 per cm³": 14.6, "1e18 per cm³": 14.6, "1e19 per cm³": 14.5, "1e20 per cm³": 14.3, "1e21 per cm³": 12.7}, "defects_per_cm3_that_lower_it_by": {"a tenth": 7.1e+20, "half": "over 1e21"}, "with_1e20_defects_per_cm3": {"fall_at_300_K_percent": 1.8, "added_thermal_resistivity_at_300_K_m_K_per_kW": 1.2, "conductivity_at_300_K_with_part_of_the_scattering_W_per_m_K": {"the change of mass alone": 14.6, "the change of the bonds alone": 14.3}, "other_conductivities_W_per_m_K": {"across c, at 300 K": {"pure": 14.7, "with_defects": 14.4}, "along c, at 300 K": {"pure": 14.4, "with_defects": 14.1}, "at 200 K": {"pure": 24.8, "with_defects": 24.0}, "at 400 K": {"pure": 10.4, "with_defects": 10.3}, "at 600 K": {"pure": 6.83, "with_defects": 6.78}, "with boundaries that limit free paths to 20 nm, at 300 K": {"pure": 5.68, "with_defects": 5.57}, "with boundaries that limit free paths to 100 nm, at 300 K": {"pure": 8.57, "with_defects": 8.38}, "with boundaries that limit free paths to 1000 nm, at 300 K": {"pure": 11.9, "with_defects": 11.7}}, "below_which_half_of_the_heat_is_carried_by_relaxation_times_at_300_K": {"frequency_THz": {"pure": 2.6}, "free_path_nm": {"pure": 58}}, "mean_scattering_rates_of_phonons_at_300_K_per_ns": {"1.5 THz": {"by_the_defects": 0.091, "by_their_mass_alone": 0.00046, "by_their_bonds_alone": 0.093, "in_the_pure_crystal": 47}, "2 THz": {"by_the_defects": 0.45, "by_their_mass_alone": 0.0017, "by_their_bonds_alone": 0.45, "in_the_pure_crystal": 82}, "3 THz": {"by_the_defects": 5.4, "by_their_mass_alone": 0.013, "by_their_bonds_alone": 5.4, "in_the_pure_crystal": 220}, "4 THz": {"by_the_defects": 24, "by_their_mass_alone": 0.097, "by_their_bonds_alone": 23, "in_the_pure_crystal": 420}, "6 THz": {"by_the_defects": 15, "by_their_mass_alone": 0.16, "by_their_bonds_alone": 15, "in_the_pure_crystal": 470}, "8 THz": {"by_the_defects": 40, "by_their_mass_alone": 0.21, "by_their_bonds_alone": 41, "in_the_pure_crystal": 980}}}, "lowest_resonance": "none up to 8.7 THz, below which over 90% of the pure crystal's heat is carried", "the_guest's_neighbours": [{"to": "3 O", "distance_Å": 1.87, "stretching_constant_eV_per_Å2": 8.9}, {"to": "3 O", "distance_Å": 1.97, "stretching_constant_eV_per_Å2": 3.0}], "Ga's_neighbours_in_the_pure_crystal": [{"to": "3 O", "distance_Å": 1.92, "stretching_constant_eV_per_Å2": 6.3}, {"to": "3 O", "distance_Å": 2.08, "stretching_constant_eV_per_Å2": 1.1}], "principal_stiffnesses_against_moving_that_atom_alone_eV_per_Å2": {"Ge": [24.7, 28.6, 28.6], "Ga in the pure crystal": [14.7, 19.1, 19.1]}}, "PBEsol": {"mean_conductivity_at_300_K_without_free_carriers_W_per_m_K": {"pure": 15.1, "1e17 per cm³": 15.1, "1e18 per cm³": 15.1, "1e19 per cm³": 15.1, "1e20 per cm³": 14.9, "1e21 per cm³": 13.3}, "defects_per_cm3_that_lower_it_by": {"a tenth": 8.3e+20, "half": "over 1e21"}, "with_1e20_defects_per_cm3": {"fall_at_300_K_percent": 1.5, "added_thermal_resistivity_at_300_K_m_K_per_kW": 1.0, "conductivity_at_300_K_with_part_of_the_scattering_W_per_m_K": {"the change of mass alone": 15.1, "the change of the bonds alone": 14.9}, "other_conductivities_W_per_m_K": {"across c, at 300 K": {"pure": 15.4, "with_defects": 15.2}, "along c, at 300 K": {"pure": 14.4, "with_defects": 14.2}, "at 200 K": {"pure": 26.0, "with_defects": 25.3}, "at 400 K": {"pure": 10.8, "with_defects": 10.7}, "at 600 K": {"pure": 6.99, "with_defects": 6.95}, "with boundaries that limit free paths to 20 nm, at 300 K": {"pure": 5.72, "with_defects": 5.62}, "with boundaries that limit free paths to 100 nm, at 300 K": {"pure": 8.75, "with_defects": 8.57}, "with boundaries that limit free paths to 1000 nm, at 300 K": {"pure": 12.3, "with_defects": 12.1}}, "below_which_half_of_the_heat_is_carried_by_relaxation_times_at_300_K": {"frequency_THz": {"pure": 2.5}, "free_path_nm": {"pure": 62}}, "mean_scattering_rates_of_phonons_at_300_K_per_ns": {"1.5 THz": {"by_the_defects": 0.064, "by_their_mass_alone": 0.00052, "by_their_bonds_alone": 0.066, "in_the_pure_crystal": 43}, "2 THz": {"by_the_defects": 0.31, "by_their_mass_alone": 0.0019, "by_their_bonds_alone": 0.32, "in_the_pure_crystal": 75}, "3 THz": {"by_the_defects": 3.9, "by_their_mass_alone": 0.016, "by_their_bonds_alone": 3.9, "in_the_pure_crystal": 200}, "4 THz": {"by_the_defects": 18, "by_their_mass_alone": 0.12, "by_their_bonds_alone": 18, "in_the_pure_crystal": 380}, "6 THz": {"by_the_defects": 14, "by_their_mass_alone": 0.17, "by_their_bonds_alone": 15, "in_the_pure_crystal": 420}, "8 THz": {"by_the_defects": 41, "by_their_mass_alone": 0.21, "by_their_bonds_alone": 42, "in_the_pure_crystal": 940}}}, "lowest_resonance": "none up to 8.4 THz, below which over 90% of the pure crystal's heat is carried", "the_guest's_neighbours": [{"to": "3 O", "distance_Å": 1.89, "stretching_constant_eV_per_Å2": 8.3}, {"to": "3 O", "distance_Å": 1.99, "stretching_constant_eV_per_Å2": 3.2}], "Ga's_neighbours_in_the_pure_crystal": [{"to": "3 O", "distance_Å": 1.93, "stretching_constant_eV_per_Å2": 6.1}, {"to": "3 O", "distance_Å": 2.08, "stretching_constant_eV_per_Å2": 1.3}], "principal_stiffnesses_against_moving_that_atom_alone_eV_per_Å2": {"Ge": [22.7, 26.3, 26.3], "Ga in the pure crystal": [13.8, 18.0, 18.0]}}}, "agreement": "At 300 K, 1e20 of these defects per cm³ lower the mean conductivity by 1.7% in r²SCAN, 1.8% in HSE06 and 1.5% in PBEsol. So the methods roughly agree on the added resistivity, whose largest value is 1.21 times the smallest. Beside that of the Ga that it replaces, the guest's mean stiffness is 50% higher in r²SCAN, 55% higher in HSE06 and 51% higher in PBEsol. In every method the change of the bonds alone scatters more than that of mass. None of them has a resonance in the range that was searched.", "structure": {"host": {"cell_in_Å": {"r²SCAN": {"a": 4.996, "c": 13.465}, "HSE06": {"a": 4.986, "c": 13.454}, "PBEsol": {"a": 5.004, "c": 13.452}}, "sites_in_r²SCAN": [["Ga", "12c", 0.0, 0.0, 0.1448], ["O", "18e", 0.3033, 0.0, 0.25]], "starting_structure": "a measured one from the Crystallography Open Database"}, "the_guest's_place_in_r²SCAN_as_fractions_of_the_cell": [0.0, 0.0, 0.151], "nearby_atoms_in_r²SCAN_in_Å_from_the_guest_with_x_along_a_and_y_in_the_plane_of_a_and_b": [["Ge", 0.0, 0.0, 0.0], ["O", 0.92, 1.39, -0.86], ["O", -1.66, 0.1, -0.86], ["O", 0.74, -1.49, -0.86], ["O", 1.48, 0.01, 1.31], ["O", -0.75, 1.28, 1.31], ["O", -0.74, -1.29, 1.31], ["Ga", 0.0, 0.0, 2.84], ["Ga", -2.52, 1.46, 0.51], ["Ga", 0.0, -2.91, 0.51], ["Ga", 2.52, 1.46, 0.51]]}, "notes": {"on all the methods": ["These values are for this defect alone, spread at random, with no clusters or precipitates. The higher concentrations may be far more than the crystal can dissolve.", "A charged defect comes with free carriers or with other defects that balance its charge, and their own scattering is left out, as is any heat that carriers conduct. For a shallow dopant, the free carriers can scatter more than the dopant does.", "The charge's pull on the ions is included only within the supercell. In 16 tests in r²SCAN, carrying it on to 11 Å by Coulomb's law typically raised the added resistivity by about 10% (from −4 to +21%), so it's probably a little low here, unless other charges screen that pull. The rates at the lowest frequencies typically rose by half, and at most nearly threefold, while some others fell. In 56 more tests it moved the lowest resonance by over 10% in about a tenth, and at most by a factor of two.", "Spin–orbit coupling is left out.", "In r²SCAN, the added resistivity at 1e20 per cm³ changes by 1% without the finest mesh of wavevectors, by relaxation times, and by 1.3% if the second neighbours' own force constants come from the strain alone.", "One of the pure crystal's shear moduli can be found from its long waves in two ways, which elasticity requires to agree. As speeds of sound, they differ by 13% in r²SCAN, probably from errors in the supercell's most distant force constants. ", "The pure crystal's own force constants and scattering rates were calculated once beforehand, in 842 core-hours, which the runs below leave out.", "VASP prints its BRMIX warning once in a charged cell's first, rough run, since that starts from neutral atoms' density. That one is harmless."]}, "run_times": ["r²SCAN relaxation in VASP (80 atoms): 1,001 s on 16 vCPUs (AMD EPYC).", "r²SCAN force constants in VASP, 2 runs (80 atoms): 719 to 3,281 s each on 16 vCPUs (AMD EPYC).", "the change in the force constants, and the supercell's stability, 4 runs: 2 to 3 s each on 4 vCPUs (AMD EPYC, Intel Xeon).", "r²SCAN relaxation in VASP (160 atoms): 1,187 s on 32 vCPUs (Intel Xeon).", "r²SCAN force constants in VASP, 3 runs (160 atoms): 1,850 to 3,731 s each on 32 vCPUs (AMD EPYC).", "the T-matrix, and the Boltzmann equation in phono3py, 3 runs: 144 to 305 s each on 16 vCPUs (AMD EPYC).", "the scattering's phase shifts, for any resonances, 3 runs: 99 to 111 s each on 16 vCPUs (AMD EPYC).", "HSE06 relaxation in VASP (80 atoms): 785 s on 32 vCPUs (AMD EPYC).", "HSE06 force constants in VASP, 3 runs (80 atoms): 2,393 to 2,736 s each on 32 vCPUs (AMD EPYC, Intel Xeon).", "PBEsol relaxation in VASP (80 atoms): 259 s on 16 vCPUs (AMD EPYC).", "PBEsol force constants in VASP (80 atoms): 1,188 s on 16 vCPUs (AMD EPYC)."]}